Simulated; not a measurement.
{"material": "amorphous Al₆₀La₄₀ oxide", "nominal_atomic_percent": {"Al": 24.0, "La": 16.0, "O": 60.0}, "how_its_cells_were_made": "The learned potential PET-MAD-S 1.6 cooled 6 melts of about 100 atoms (starting temperature 3500 to 3800 K) at 76 to 83 K/ps, with its pressure corrected to DFT's, to 45% of their starting temperature, and then to 300 K in a few ps. VASP, in r²SCAN+rVV10 without spin, then relaxed each glass's atoms and volume at 0 K. Springs kept the hot anions from pairing. So fast a quench leaves more disorder than a real glass has, and the composition may really crystallise or unmix.", "cell": "Number 1 of 6. One cell's values scatter about the glass's.", "atoms_in_the_cell": {"Al": 24, "La": 16, "O": 60}, "structure": {"method": "A learned potential's quench, last relaxed in r²SCAN+rVV10 by our DFT code.", "cubic_cell_side_angstrom": 11.1, "positions_angstrom": {"Al": [[4.88, 10.14, 2.88], [6.64, 4.68, 6.03], [2.77, 5.25, 3.87], [6.94, 7.82, 5.02], [5.53, 1.8, 0.97], [3.7, 5.04, 7.2], [5.44, 4.38, 2.96], [1.56, 10.07, 3.56], [9.43, 8.53, 9.03], [8.81, 5.66, 4.24], [11.09, 4.09, 3.25], [8.25, 10.33, 6.77], [10.0, 2.01, 9.82], [10.69, 7.0, 6.47], [10.02, 8.39, 3.68], [0.53, 4.28, 0.05], [5.0, 6.65, 9.02], [4.19, 10.54, 8.03], [8.7, 2.2, 7.06], [2.96, 0.63, 5.63], [4.82, 7.29, 2.85], [8.18, 0.55, 0.97], [7.89, 10.1, 3.06], [6.74, 8.69, 8.1]], "La": [[2.57, 1.81, 2.2], [2.61, 1.99, 9.39], [0.98, 7.06, 1.81], [7.84, 7.44, 1.16], [8.9, 5.43, 8.75], [0.62, 10.69, 7.45], [3.74, 5.0, 0.28], [8.4, 3.64, 1.31], [1.78, 7.58, 9.19], [10.29, 1.0, 4.31], [3.06, 8.07, 5.53], [0.99, 3.63, 6.35], [3.97, 9.67, 10.98], [6.18, 2.93, 9.13], [6.22, 1.61, 4.43], [0.41, 10.58, 0.18]], "O": [[2.2, 1.5, 6.96], [5.2, 8.7, 1.87], [10.82, 5.36, 7.12], [6.31, 10.44, 3.83], [3.82, 10.32, 6.33], [5.28, 7.58, 4.53], [5.29, 4.36, 7.05], [7.84, 3.75, 6.93], [9.01, 7.35, 10.25], [5.32, 9.41, 8.75], [1.32, 5.83, 10.82], [3.81, 6.78, 7.67], [10.99, 9.23, 9.32], [1.07, 5.37, 3.67], [9.47, 7.51, 7.62], [1.43, 10.97, 5.07], [1.91, 3.28, 0.37], [0.31, 1.07, 9.35], [6.08, 2.96, 2.17], [10.45, 3.72, 10.0], [6.97, 1.45, 0.09], [3.93, 1.42, 4.42], [9.56, 10.08, 3.63], [9.64, 1.28, 0.32], [0.87, 0.12, 2.46], [7.89, 8.3, 3.61], [6.65, 7.02, 8.55], [4.97, 4.97, 9.55], [3.67, 4.11, 2.88], [9.95, 6.97, 4.81], [1.08, 7.93, 6.79], [7.71, 0.89, 6.3], [7.64, 4.44, 10.52], [7.5, 6.14, 5.44], [2.99, 5.27, 5.58], [6.18, 4.03, 4.48], [5.51, 5.89, 2.04], [4.02, 7.31, 10.34], [4.65, 1.04, 8.6], [8.14, 1.02, 2.74], [2.69, 9.95, 8.83], [4.79, 0.42, 1.76], [10.33, 2.06, 6.47], [9.87, 10.3, 6.25], [3.15, 6.83, 3.14], [10.73, 4.4, 1.56], [10.01, 7.85, 1.98], [7.93, 9.94, 1.26], [2.51, 4.13, 8.11], [9.63, 4.08, 4.21], [0.77, 8.55, 3.77], [0.86, 2.66, 3.74], [2.48, 0.43, 0.17], [8.2, 5.62, 2.58], [4.51, 2.71, 11.01], [8.16, 9.71, 8.52], [3.28, 9.76, 3.48], [1.85, 8.7, 0.35], [8.6, 2.01, 8.79], [7.07, 9.0, 6.35]]}}, "density": {"method": "The volume that VASP's r²SCAN+rVV10 gave after the learned potential's quench.", "known_error": "It was 4% from the measured density (root mean square) in 45 oxide glasses and dense films.", "g_per_cm3": 4.65}, "thermal_conductivity": {"method": "Calculated by the harmonic theory of Allen and Feldman, in r²SCAN+rVV10 without spin, by our plane-wave PAW DFT code. That relaxed the cell's atoms again at its volume, to 0.003 eV/Å, and found its force constants by perturbation theory, at 500 eV and Γ. They were interpolated to 4×4×4 wavevectors, with the long-ranged forces of the Born charges. A mode's diffusivity sums its couplings to the others by the heat flux, and we gave that sum's delta function a Gaussian's standard deviation of 1.2 meV, which is four spacings of the lower half of the modes. The modes have Bose–Einstein statistics, and the structure is frozen at every temperature. Anharmonicity, the long free paths of sound waves, any electrons' heat and a film's interfaces are left out.", "known_error": "It usually reads low, and it failed its check on films. For about 55 bulk oxide glasses at room temperature, it gave a median 0.8 of the measured value, and 0.65 to 1.1 for eight in ten. About a quarter of those were measured as diffusivities, which we multiplied by our own heat capacities. For 19 oxide and nitride films the median was 0.8 too, but that range was 0.5 to 1.6, and it predicted the changes between one laboratory's films no better than assuming none. In–Zn and In–Ga–Zn oxides read 0.45 to 0.75, and no oxide of Hf or Zr could be checked. Other temperatures are nearly unchecked, and the cold values can be much lower still, as Si₃N₄'s was at 100 K.", "at_300_k_w_per_m_k": 0.817, "along_x_y_and_z_at_300_k_w_per_m_k": [0.849, 0.863, 0.74], "by_temperature_w_per_m_k": {"100 K": 0.389, "150 K": 0.555, "200 K": 0.673, "250 K": 0.757, "300 K": 0.817, "400 K": 0.894, "500 K": 0.937, "600 K": 0.964}}, "dielectric_response": {"method": "Perturbation theory in r²SCAN+rVV10 by our DFT code, on a shifted 2×2×2 mesh, with the ions' part from the harmonic modes at Γ. One soft mode can dominate that part in a cell.", "known_error": "These weren't themselves checked against measurements. In 356 oxide cells both constants were a median 2% above those of a method in VASP, whose static constant erred by about 25% against measured oxides. That one was 1.6 to 1.8 times too high for five of nine films with much La or Zr, and only 0.4 to 0.6 of the four highest measured constants, those of Nb₂O₅, SrTa₂O₆, LaLuO₃ and a bismuth borate.", "electronic_dielectric_constant": 3.39, "static_dielectric_constant": 13.9, "mean_born_charges_e": {"Al": 2.65, "La": 3.94, "O": -2.11}}, "run_times": ["r²SCAN+rVV10 relaxation, perturbation theory with a field and Allen–Feldman sums in our DFT code (100 atoms): 436 s on 16 vCPUs (AMD EPYC)."]}